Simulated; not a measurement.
{"formula": "FeRuIrSi", "space_group": "F-43m", "property": "relaxed structure and formation energy", "method": {"name": "r²SCAN", "program": "our DFT code", "known_error": "On magnetic metals in our tests, it missed measured formation enthalpies by 0.08 eV per atom and volumes by 2% on average. Its competing phases and elements may have used any of our builds. Put on one zero, their energies agreed within 0.13 meV per atom in nine of ten, but about one magnetic run in fifty ended in another state."}, "notes": ["A learned potential took the relaxation's first steps, and DFT finished it. No distortion of lower symmetry was looked for, except any that an order of spins or orbitals brings, so the crystal may be unstable against one.", "The values with spin–orbit coupling rest on a further run, with no atom moved and the spins started along c. All the others leave it out. In our tests on six compounds, our DFT code and VASP differed by 0.01 eV per atom on average in the coupling's effect on the formation energy.", "The hull is built from a list of measured and predicted phases of these elements, in the same method. Most of those were relaxed by a learned potential and then loosely by DFT, which in a few left the potential's cell as it was.", "In our tests the cohesive energies of 22 transition metals missed by 0.4 eV per atom on average, and a compound carries its elements' errors in proportion.", "The states at the Fermi level are averaged over about 0.1 eV.", "Our list of phases has no other structure of this formula, so none was compared.", "r²SCAN puts the magnetic metals Cr, Fe and Co too low in energy beside many of their compounds, so one that has been made can seem unstable, most of all where that element is among its competing phases. In our tests, the formation energies of CoSb, Co₂P, Zr₂Co, HfCo₂, FeGe, FeSi and Cr₃Si lay about 0.1 to 0.2 eV per atom above measured ones, but those of Pt's alloys with Cr or Fe (CrPt₃, FePt, FePt₃ and Fe₃Pt) lay about as far below.", "The magnetic orders were compared without spin–orbit coupling, which is strong on Ru, and can change which is lowest.", "r²SCAN can give a metal moments that are too large, or that the real one lacks, and can choose the wrong order."], "structure": {"cell": {"a": 5.911}, "sites": [["Fe", "4a", 0, 0, 0], ["Ru", "4c", 0.25, 0.25, 0.25], ["Ir", "4d", 0.75, 0.75, 0.75], ["Si", "4b", 0.5, 0.5, 0.5]], "relaxed_in": "r²SCAN", "before_relaxation": {"source": "a calculated one from the Alexandria database", "space_group": "F-43m", "cell": {"a": 5.946}, "sites": [["Fe", "4a", 0, 0, 0], ["Ru", "4c", 0.25, 0.25, 0.25], ["Ir", "4d", 0.75, 0.75, 0.75], ["Si", "4b", 0.5, 0.5, 0.5]]}}, "values": {"formation_energy_eV_per_atom": -0.446, "energy_above_hull_meV_per_atom": 28, "cohesive_energy_eV_per_atom": 6.13, "band_gap_eV": 0.0, "states_at_fermi_level_per_eV_per_atom": 0.53, "unenhanced_sommerfeld_coefficient_mJ_per_K2_per_mol_of_atoms": 1.26, "density_g_per_cm3": 12.13, "volume_Å3_per_atom": 12.91, "magnetic_order": "ferromagnetic", "kind_of_order_is_decided_in_this_method": true, "net_moment_μB_per_formula_unit": 4.57, "formation_energy_with_spin_orbit_eV_per_atom": -0.435, "band_gap_with_spin_orbit_eV": 0.0, "states_at_fermi_level_with_spin_orbit_per_eV_per_atom": 0.54, "dimensions_of_bonding": 3, "is_polar": false, "nearest_neighbours_Å": {"Fe–Ir": 2.56, "Fe–Ru": 2.56, "Ru–Si": 2.56}, "neighbours": {"Fe": "4 Ru at 2.56 Å, 4 Ir at 2.56 Å and 6 Si at 2.96 Å", "Ru": "4 Fe at 2.56 Å, 4 Si at 2.56 Å and 6 Ir at 2.96 Å", "Ir": "4 Fe at 2.56 Å, 4 Si at 2.56 Å and 6 Ru at 2.96 Å", "Si": "4 Ru at 2.56 Å, 4 Ir at 2.56 Å and 6 Fe at 2.96 Å"}, "lowest_mixture_of_other_formulas": [{"formula": "Ru2FeSi", "space_group": "Fm-3m", "share_of_atoms": 0.5, "formation_energy_eV_per_atom": -0.456, "structure_is_from": "the Materials Project"}, {"formula": "Ir3Si2", "space_group": "P-3m1", "share_of_atoms": 0.312, "formation_energy_eV_per_atom": -0.68, "structure_is_by_analogy": true}, {"formula": "Fe3Ir", "space_group": "P4/mmm", "share_of_atoms": 0.125, "formation_energy_eV_per_atom": -0.164, "structure_is_by_analogy": true}, {"formula": "FeIr", "space_group": "Pm-3m", "share_of_atoms": 0.062, "formation_energy_eV_per_atom": -0.2, "structure_is_by_analogy": true}], "energy_above_that_mixture_meV_per_atom": 28}, "notes_on_the_results": {"notes": ["The formation energy is relative to ferromagnetic bcc Fe, hcp Ru, fcc Ir and diamond Si."]}, "run_times": {"relaxation_and_ground_state": ["The learned potential PET-OMat, first guess at the structure, which DFT may not use (4 atoms): 11 s on 4 vCPUs (AMD EPYC).", "Our DFT code, r²SCAN single point, 7 runs: from 5 s (4 atoms, 6×6×6 k-mesh, spin-polarised) to 23 s (8 atoms, 512 k-points, spin-polarised, light settings) on 4 vCPUs (AMD EPYC), summing to 75 s.", "Our DFT code, r²SCAN single point, 3 runs (16 atoms, spin-polarised): from 9 s (256 k-points, light settings) to 18 s (432 k-points) on 16 vCPUs (AMD EPYC), summing to 40 s.", "Our DFT code, r²SCAN relaxation (4 atoms, 9×9×9 k-mesh, spin-polarised, 4 steps): 11 s on 4 vCPUs (AMD EPYC).", "Our DFT code, r²SCAN relaxation, 3 runs (spin-polarised): from 11 s (4 atoms, 16×16×16 k-mesh, 4 steps) to 15 s (16 atoms, 196 k-points, 5 steps) on 16 vCPUs (AMD EPYC), summing to 40 s.", "Our DFT code, r²SCAN single point with band energies (4 atoms, 16×16×16 k-mesh, bands at 145 k-points, spin-polarised): 13 s on 4 vCPUs (AMD EPYC).", "Our DFT code, r²SCAN single point with density of states (4 atoms, 14×14×14 k-mesh, spin-polarised): 21 s on 4 vCPUs (AMD EPYC).", "Our DFT code, r²SCAN+SOC single point with density of states (4 atoms, 14×14×14 k-mesh): 29 s on 16 vCPUs (AMD EPYC).", "Together these used 38 vCPU-minutes."]}}